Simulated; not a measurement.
{"material": "amorphous In₀.₈Nb₀.₂O₁.₇ on Si", "family": "amorphous insulators on silicon, germanium and other cubic channels", "design": {"channel": "Si", "host": "In", "guest": "Nb", "share": 0.2, "nitrogen": 0}, "what": "one cell of amorphous In₀.₈Nb₀.₂O₁.₇", "formula": "In32Nb8O68", "method": "Quenched from the melt with the learned potential PET-MAD, which also gave the vibrations, and relaxed with its cell in r²SCAN (our DFT code). The gap with vibrations is from one snapshot, so its difference from the gap at rest is noisy. A gap is at Γ. It passes over one filled level for every 20 anions, and up to as many empty ones that are spread over fewer than ten atoms. The optical permittivity is from r²SCAN in VASP.", "check_against_measurements": {"summary": "This method failed its check, against internal photoemission from one group on 12 channels and photoemission from seven groups on silicon. Between channels, a change in the insulator's conduction edge over the channel's valence edge was 0.68 eV off (root mean square), where 0.5 was allowed and predicting no change gives 0.70. A change of insulator was 0.69 eV off for electrons, against 0.64, and 0.87 for holes, against 0.92. Without silica, both were about twice as far off as predicting no change. Against internal photoemission, the conduction edges of insulators other than silica lay 0.5 eV too low on silicon, on average, and 0.5 eV too high on germanium. Barriers for holes were 0.7 eV too high on average, and Al₂O₃'s and HfO₂'s on silicon 0.9 to 2.3 eV too high. Nine of the alloy channels weren't compared, SiGe among them. The channel's gap, which the barrier for electrons subtracts, is unchecked, as are the density, the permittivity and the bonds.", "properties": {}}, "caveats": ["By our own rule, a cell is partly crystallised if its cations' strongest Bragg peak is over half a perfect crystal's. Glassy ones have 0.15 to 0.4 of it, and some lie between.", "The hybrid's gaps of these glasses can miss those of real films by about 2 eV either way. Silica's is 9.9 eV against a measured 8.9 (Afanas'ev and Stesmans, 2000)."], "quench_ps": 13.8, "partly_crystallised": false, "density_g_cm3": 5.924, "optical_permittivity_zz": 4.064, "gap_ev": {"r2scan": 1.998, "hse06": 2.966, "dielectric_dependent_pbe0": 3.661, "dielectric_dependent_pbe0_with_vibrations": 3.398}, "cations": {"In": {"anions_around": 5.531, "median_bond_angstrom": 2.167}, "Nb": {"anions_around": 5.0, "median_bond_angstrom": 1.908}}, "largest_force_left_ev_angstrom": 0.064, "structure_from_learned_potential": {"lattice_angstrom": [[11.706, 0.0, 0.0], [0.0, 11.706, 0.0], [0.0, 0.0, 11.706]], "sites_fractional": [["O", 0.0962, 0.3112, 0.7937], ["In", 0.3482, 0.1664, 0.8699], ["O", 0.6678, 0.6916, 0.761], ["O", 0.7598, 0.8022, 0.0945], ["In", 0.2931, 0.3629, 0.3411], ["In", 0.1299, 0.2995, 0.9656], ["O", 0.5958, 0.3879, 0.142], ["O", 0.4933, 0.1949, 0.2748], ["In", 0.9325, 0.8811, 0.3929], ["O", 0.4992, 0.1825, 0.5197], ["O", 0.4312, 0.5962, 0.1383], ["Nb", 0.4512, 0.0851, 0.3726], ["In", 0.6016, 0.189, 0.7862], ["O", 0.3388, 0.5969, 0.7167], ["O", 0.2456, 0.5333, 0.3968], ["O", 0.5873, 0.0046, 0.3908], ["In", 0.5175, 0.9508, 0.9621], ["In", 0.1065, 0.1702, 0.4019], ["O", 0.1456, 0.0429, 0.2056], ["O", 0.3718, 0.3891, 0.1878], ["O", 0.0798, 0.7826, 0.4152], ["O", 0.7449, 0.5839, 0.5471], ["O", 0.1272, 0.2035, 0.5766], ["O", 0.6773, 0.3321, 0.6816], ["O", 0.5769, 0.0222, 0.113], ["In", 0.1761, 0.6407, 0.7596], ["Nb", 0.9247, 0.5343, 0.9014], ["O", 0.0731, 0.9997, 0.4202], ["O", 0.1224, 0.3311, 0.322], ["O", 0.351, 0.9876, 0.2846], ["O", 0.89, 0.8504, 0.8275], ["O", 0.8989, 0.1847, 0.8214], ["O", 0.733, 0.1888, 0.2004], ["In", 0.7897, 0.5415, 0.3603], ["In", 0.7296, 0.7663, 0.9179], ["In", 0.9795, 0.0717, 0.1658], ["O", 0.1274, 0.808, 0.7391], ["O", 0.997, 0.2397, 0.087], ["O", 0.7258, 0.092, 0.6949], ["O", 0.6333, 0.5795, 0.2872], ["In", 0.9258, 0.544, 0.5875], ["O", 0.4873, 0.0568, 0.8288], ["In", 0.824, 0.0236, 0.8433], ["Nb", 0.9002, 0.7253, 0.1564], ["O", 0.4054, 0.1685, 0.0403], ["O", 0.4046, 0.7304, 0.5138], ["O", 0.8554, 0.6497, 0.9871], ["O", 0.8442, 0.5176, 0.7652], ["In", 0.8394, 0.2379, 0.9943], ["In", 0.6971, 0.0247, 0.5267], ["O", 0.3785, 0.9821, 0.5299], ["Nb", 0.5188, 0.4859, 0.232], ["In", 0.7375, 0.7529, 0.6038], ["In", 0.7366, 0.9729, 0.1442], ["O", 0.4442, 0.2593, 0.7419], ["O", 0.3221, 0.6506, 0.9443], ["In", 0.3672, 0.5521, 0.523], ["In", 0.5722, 0.3431, 0.5138], ["O", 0.0748, 0.5742, 0.8843], ["In", 0.6642, 0.5141, 0.7096], ["O", 0.78, 0.1758, 0.4802], ["O", 0.9842, 0.0131, 0.6881], ["In", 0.0165, 0.3983, 0.1939], ["Nb", 0.4527, 0.6766, 0.8502], ["O", 0.3564, 0.9063, 0.0342], ["O", 0.856, 0.9852, 0.2709], ["O", 0.2979, 0.3812, 0.5956], ["In", 0.3904, 0.4248, 0.7532], ["In", 0.8334, 0.2418, 0.6503], ["O", 0.2978, 0.1902, 0.4107], ["O", 0.4187, 0.8074, 0.7526], ["In", 0.2883, 0.0569, 0.1079], ["O", 0.2286, 0.7485, 0.2391], ["O", 0.852, 0.3964, 0.2562], ["O", 0.1868, 0.1308, 0.9518], ["In", 0.3439, 0.7511, 0.1114], ["In", 0.3156, 0.478, 0.0469], ["Nb", 0.7999, 0.2542, 0.3281], ["In", 0.1169, 0.3738, 0.6251], ["In", 0.0941, 0.137, 0.751], ["In", 0.1064, 0.6275, 0.3392], ["O", 0.7078, 0.3751, 0.4082], ["O", 0.2639, 0.0971, 0.7283], ["O", 0.8454, 0.7297, 0.3074], ["O", 0.601, 0.8718, 0.5901], ["In", 0.567, 0.2083, 0.1083], ["O", 0.9387, 0.3637, 0.5866], ["O", 0.8587, 0.054, 0.0289], ["In", 0.1903, 0.9021, 0.3246], ["O", 0.8997, 0.4078, 0.9862], ["O", 0.9986, 0.8393, 0.1501], ["O", 0.5123, 0.4826, 0.6127], ["O", 0.668, 0.2232, 0.9506], ["In", 0.3281, 0.1886, 0.5925], ["O", 0.9194, 0.7211, 0.6338], ["O", 0.3094, 0.3722, 0.9055], ["O", 0.1474, 0.4321, 0.0775], ["O", 0.9988, 0.5918, 0.1846], ["Nb", 0.9838, 0.8531, 0.6986], ["O", 0.4619, 0.4358, 0.389], ["O", 0.9461, 0.1925, 0.3147], ["Nb", 0.4418, 0.8558, 0.5974], ["O", 0.0996, 0.549, 0.6319], ["O", 0.523, 0.532, 0.8428], ["O", 0.8278, 0.8978, 0.54], ["O", 0.5384, 0.7588, 0.9564], ["O", 0.9592, 0.547, 0.4145], ["O", 0.6851, 0.9336, 0.8981]]}, "structure_after_r2scan": {"lattice_angstrom": [[11.701, -0.185, 0.098], [-0.185, 11.956, -0.033], [0.098, -0.033, 11.035]], "sites_fractional": [["O", 0.122, 0.2961, 0.7687], ["In", 0.3402, 0.1114, 0.8423], ["O", 0.6385, 0.6828, 0.7758], ["O", 0.7496, 0.8299, 0.1168], ["In", 0.2954, 0.3638, 0.3453], ["In", 0.1424, 0.3011, 0.9508], ["O", 0.5951, 0.3944, 0.1141], ["O", 0.4909, 0.1963, 0.2562], ["In", 0.9455, 0.8743, 0.4102], ["O", 0.5034, 0.1855, 0.5107], ["O", 0.4377, 0.6035, 0.1447], ["Nb", 0.4565, 0.0844, 0.36], ["In", 0.5965, 0.1852, 0.7503], ["O", 0.3511, 0.5994, 0.7079], ["O", 0.2502, 0.5397, 0.3787], ["O", 0.5987, 0.0133, 0.354], ["In", 0.5297, 0.9423, 0.9282], ["In", 0.0997, 0.1567, 0.4016], ["O", 0.1492, 0.0651, 0.2101], ["O", 0.3742, 0.3873, 0.1785], ["O", 0.0941, 0.7814, 0.4148], ["O", 0.7566, 0.6019, 0.5637], ["O", 0.0256, 0.1921, 0.5759], ["O", 0.6769, 0.3304, 0.6666], ["O", 0.581, 0.0319, 0.0783], ["In", 0.1892, 0.5958, 0.8036], ["Nb", 0.8944, 0.5368, 0.9504], ["O", 0.0831, 0.992, 0.4316], ["O", 0.1199, 0.3337, 0.3758], ["O", 0.3558, 0.9882, 0.2674], ["O", 0.9306, 0.79, 0.9576], ["O", 0.9039, 0.1818, 0.8122], ["O", 0.7327, 0.2043, 0.1785], ["In", 0.802, 0.5567, 0.3653], ["In", 0.7093, 0.7533, 0.9533], ["In", 0.9804, 0.0617, 0.1546], ["O", 0.1526, 0.7704, 0.802], ["O", 0.0088, 0.2276, 0.066], ["O", 0.7329, 0.0922, 0.673], ["O", 0.6471, 0.579, 0.2802], ["In", 0.9374, 0.5683, 0.6137], ["O", 0.4923, 0.0381, 0.7814], ["In", 0.8181, 0.0239, 0.8312], ["Nb", 0.8996, 0.7554, 0.1566], ["O", 0.3996, 0.1791, 0.0088], ["O", 0.414, 0.7349, 0.4929], ["O", 0.7966, 0.6304, 0.0446], ["O", 0.8221, 0.5247, 0.8025], ["In", 0.8373, 0.2297, 0.9912], ["In", 0.7289, 0.0161, 0.4885], ["O", 0.3958, 0.9836, 0.5133], ["Nb", 0.5294, 0.4917, 0.2192], ["In", 0.7413, 0.7689, 0.6384], ["In", 0.7154, 0.9911, 0.1809], ["O", 0.4271, 0.2515, 0.7464], ["O", 0.3265, 0.6541, 0.9418], ["In", 0.3733, 0.5635, 0.5102], ["In", 0.5731, 0.3469, 0.5014], ["O", 0.0405, 0.5771, 0.9066], ["In", 0.6656, 0.5076, 0.7116], ["O", 0.7725, 0.1909, 0.463], ["O", 0.9879, 0.9668, 0.7828], ["In", 0.0307, 0.3529, 0.2093], ["Nb", 0.4626, 0.6667, 0.8318], ["O", 0.3569, 0.9256, 0.0044], ["O", 0.8347, 0.993, 0.3191], ["O", 0.2907, 0.372, 0.5732], ["In", 0.3856, 0.4178, 0.7442], ["In", 0.8467, 0.2437, 0.636], ["O", 0.2927, 0.1837, 0.4], ["O", 0.4387, 0.8056, 0.7436], ["In", 0.2929, 0.0661, 0.1005], ["O", 0.2366, 0.7599, 0.2161], ["O", 0.8758, 0.4077, 0.265], ["O", 0.1834, 0.125, 0.9364], ["In", 0.3647, 0.7684, 0.0916], ["In", 0.3096, 0.4966, 0.0582], ["Nb", 0.7984, 0.2699, 0.3154], ["In", 0.1005, 0.3695, 0.594], ["In", 0.0772, 0.1254, 0.7475], ["In", 0.1122, 0.6343, 0.3246], ["O", 0.704, 0.3861, 0.3857], ["O", 0.2414, 0.083, 0.6878], ["O", 0.8459, 0.738, 0.317], ["O", 0.6126, 0.8704, 0.5614], ["In", 0.5617, 0.2179, 0.0784], ["O", 0.9221, 0.3948, 0.5969], ["O", 0.8446, 0.0508, 0.0307], ["In", 0.1909, 0.9036, 0.3132], ["O", 0.884, 0.3969, 0.0096], ["O", 0.9961, 0.881, 0.1836], ["O", 0.5119, 0.4795, 0.6089], ["O", 0.6703, 0.2143, 0.9209], ["In", 0.3335, 0.194, 0.5832], ["O", 0.9153, 0.729, 0.7036], ["O", 0.267, 0.4384, 0.8849], ["O", 0.1492, 0.4208, 0.0937], ["O", 0.9964, 0.6324, 0.1658], ["Nb", 0.0064, 0.8122, 0.8124], ["O", 0.4648, 0.4419, 0.3818], ["O", 0.949, 0.1979, 0.2935], ["Nb", 0.4558, 0.8581, 0.5807], ["O", 0.1103, 0.5406, 0.6476], ["O", 0.5144, 0.5187, 0.8494], ["O", 0.8382, 0.8972, 0.5584], ["O", 0.5236, 0.7638, 0.9717], ["O", 0.9686, 0.5686, 0.4259], ["O", 0.7014, 0.8935, 0.8421]]}, "run_times": ["r²SCAN and HSE06 on the channel's crystal in our DFT code (8 atoms): 26 s on 16 vCPUs (Intel Xeon).", "melt, quench and vibrations of the glass with PET-MAD, 6 runs (108 atoms): 2,076 to 2,560 s each on 4 vCPUs (AMD EPYC).", "r²SCAN relaxation of the glass in our DFT code, 6 runs (108 atoms): 312 to 765 s each on 16 vCPUs (AMD EPYC, Intel Xeon).", "levels of the glass in our DFT code, once with HSE06 and twice with dielectric-dependent PBE0, 6 runs (108 atoms): 258 to 495 s each on 16 vCPUs (AMD EPYC).", "melt and quench of the insulator on the channel with PET-MAD, 10 runs (228 atoms): 718 to 1,462 s each on 16 vCPUs (AMD EPYC, Intel Xeon).", "r²SCAN relaxation of the stack in our DFT code, 10 runs (228 atoms): 144 to 581 s each on 16 vCPUs (AMD EPYC, Intel Xeon)."]}